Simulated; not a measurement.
{"step": "C2* → 2 C*", "face": "Ti₅Si₃(0001)", "about": "Part of a network of reactions for the thermal atomic layer deposition of Ti5Si3 on itself. The slab was cut from the crystal at rev-vdW-DF2's lattice (a = 7.444, c = 5.105 Å), and is 7.7 Å thick, with its lowest 53% of atoms held and Si and Ti outermost. In rev-vdW-DF2 it had the lowest surface energy of 13 endings of 3 low-index faces that aren't polar, each in its smallest cell, at chemical potentials midway between those of the film's equilibria with its two neighbouring solids. It's a magnet in rev-vdW-DF2, with up to 0.3 μB on an atom, and the learned potentials that proposed its structures take no spin. In rev-vdW-DF2's tests of this slab with Cl, CO and an adatom, a finer k-mesh than the energies' moved an energy of adsorption by up to 0.005 eV (0.2%), and more held layers by 0.08 eV (3.8%), where the percentages are of those energies' mean size. The moments lie in the slab's held underside, and the calculated crystal has none. They vary by a few μB a cell with the method and the k-mesh, at little cost in energy. r²SCAN+rVV10 would make the clean slab a stronger magnet, and 10 meV an atom lower than without spin, but that state isn't used.", "method": "Plane-wave PAW DFT in our DFT code. rev-vdW-DF2 made the structures and vibrations, from starts that learned potentials proposed, and r²SCAN+rVV10, optB88-vdW and RPBE are single points on those structures. optB88-vdW is close kin to rev-vdW-DF2, so their agreement shows little, and RPBE has no dispersion, so it binds large fragments too weakly. A star marks what is adsorbed. Each fragment is alone in its cell on a clean face, where a film that grows is crowded and rough. Energies are electronic, with no zero-point energy unless they say so. The slab is Ti54Si36, with its lowest 48 atoms held, in a cell of 1.44 nm² by 22.5 Å, with a dipole correction. Its k-mesh is 2×2 shifted for structures and 3×3 shifted for energies, which are extrapolated from a Gaussian smearing of 0.2 eV. Each energy had a search for lower electronic states. rev-vdW-DF2's also tested for a magnet, and the other methods have spin only where it found one. Wavenumbers are with the slab held still, so by the reduced mass the stretch of a bond to one of its atoms is too low, by up to about half where that atom is much the lighter. Reactants and products are each at their lowest found, and apart, from runs that aren't among those timed here. Atoms count as bonded within 1.22 times the sum of their covalent radii plus 0.1 Å, and hollows of different stacking aren't told apart.", "search": "The learned potential PET-MAD began 18 scans and 40 guesses with the bonds half made, and refined the lowest, which it also tried at 24 other places. Another learned potential climbed from 32 copies of the lowest tops. DFT tried 2 of the lowest paths, and a lower one may exist. Moves between sites and conformers are taken to be faster than the step. One calculator jumped between all these structures, which is the likely cause of any warning on its trajectory's energy.", "known_errors": ["Against 15 barriers of small molecules on Ru, Rh, Ir and NiAl, derived from measurements (three are those of functionals that match molecular beams, one of them RPBE), the mean absolute error was 0.41 eV (46% of the mean size) in rev-vdW-DF2, 0.50 (55%) in r²SCAN+rVV10, 0.35 (39%) in optB88-vdW and 0.16 (18%) in RPBE. On average rev-vdW-DF2 put the 7 from the gas 0.56 eV (77%) too low, the 5 splittings on the surface 0.29 eV (31%) too low and the 3 recombinations 0.28 eV (22%) too high. In rev-vdW-DF2, 29 differences between them of over 0.2 eV (0.87 on average) were 58% off, and 86% had the right sign. So rev-vdW-DF2 missed our pass mark (0.2 eV and 25%, with differences under 50% off and 85% right in sign). RPBE met it. Trends between faces are barely tested. No measured case had a halogen, a precursor or a large ligand, or was on Mo or a silicide.", "No measured case had B, Si, P, a bare cluster or a C–C scission, and the error in an energy of formation grows with each atom.", "A random 162 steps were searched again on PET-MAD alone, about three times as hard and from another seed. In rev-vdW-DF2 its top was over 0.1 eV lower (about 14% of a typical barrier) in 24, and that much higher in 11. Only 10 of the lower ones were converged saddles that lead to the products, and those were at most 0.5 eV lower.", "As a test of the program alone, VASP made r²SCAN+rVV10 single points on the same structures for 1099 steps of smaller fragments without spin. Its barriers differed from our DFT code's by a mean 0.004 eV (0.6% of their mean size), and by at most 0.03."], "outcome": "The top is a saddle that was converged on DFT's forces, with a negative curvature along its mode. DFT relaxations from its two sides gave the structures before and after it. Those could stop at 0.05 eV/Å, so either may be a shelf and no true minimum.", "top_above_the_reactants_eV": {"rev-vdW-DF2": 0.37, "r²SCAN+rVV10": 0.42, "optB88-vdW": 0.33, "RPBE": 0.35, "range": "0.09 eV, 24% of their mean size (0.09 eV without RPBE)"}, "reaction_energy_eV": {"rev-vdW-DF2": -3.64, "r²SCAN+rVV10": -3.77, "optB88-vdW": -3.68, "RPBE": -3.43, "range": "0.34 eV, 9% of their mean size (0.13 eV without RPBE)", "signs": "agree"}, "rates": {"about": "By transition-state theory, at kT/h over the highest in free energy of the top and the two sides, with no tunnelling, diffusion or count of equivalent paths. Where two fragments meet, a constant is per site, and is to be multiplied by both coverages. The adsorbate's atoms vibrate harmonically on a rigid slab, with imaginary modes and those under 50 cm⁻¹ raised to that, which understates the entropy of what is loosely bound.", "°C": [200, 300, 400], "forward": {"rev-vdW-DF2_zero_point_change_to_the_top_eV": -0.04, "rev-vdW-DF2_prefactor_over_the_top_at_300_°C_per_s": "8.5e+12", "log10_rate_constant_per_s": {"rev-vdW-DF2": [9.4, 10.1, 10.5], "r²SCAN+rVV10": [8.8, 9.6, 10.1], "optB88-vdW": [9.8, 10.4, 10.8], "RPBE": [9.6, 10.2, 10.7], "range": [1.0, 0.8, 0.7], "range_without_RPBE": [1.0, 0.8, 0.7]}}, "backward": {"rev-vdW-DF2_zero_point_change_to_the_top_eV": -0.04, "rev-vdW-DF2_prefactor_over_the_top_at_300_°C_per_s": "1.1e+13", "log10_rate_constant_per_s": {"rev-vdW-DF2": [-29.2, -21.8, -16.6], "r²SCAN+rVV10": [-31.2, -23.5, -18.0], "optB88-vdW": [-29.2, -21.8, -16.6], "RPBE": [-26.7, -19.8, -14.8], "range": [4.5, 3.7, 3.2], "range_without_RPBE": [2.0, 1.7, 1.4]}}}, "in_rev-vdW-DF2": {"apart": {"C2*": "C to 1 Si and 3 Ti; C to 6 Ti", "C*": "C to 6 Ti"}, "along_the_path": {"before": {"eV_against_the_top_on_the_structures_mesh": -0.36, "parting_C1–C2_Å": 1.56, "bonded": "C to 1 Si and 3 Ti; C to 6 Ti"}, "top": {"eV_against_the_top_on_the_structures_mesh": 0.0, "parting_C1–C2_Å": 2.1, "bonded": "C to 1 Si and 3 Ti; C to 6 Ti"}, "after": {"eV_against_the_top_on_the_structures_mesh": -0.58, "parting_C1–C2_Å": 2.83, "bonded": "C to 1 Si and 2 Ti; C to 6 Ti"}}, "at_the_top": {"bonds_to_the_slab_Å": {"C1–Ti(s)": [1.96, 1.96, 2.33], "C1–Si(s)": [2.07], "C2–Ti(s)": [2.05, 2.13, 2.14, 2.14, 2.3, 2.3]}, "bader_charge_e": -3.02, "bader_charges_e": {"C1": -1.41, "C2": -1.61}, "work_function_eV": {"clean": 4.54, "with_it": 4.57}, "d_band_centre_of_the_bonded_atoms_when_clean_eV": 1.0, "moment_of_the_cell_μB": {"clean": 2.07, "with_it": 2.07}, "largest_move_of_a_slab_atom_Å": 0.36, "wavenumbers_cm-1": "155i 381 426 556 557 676", "structure_Å": "C1 0.00 0.00 0.60; C2 0.00 -0.66 -1.40; Ti(s) 0.00 -2.22 -0.08; Ti(s) -1.79 0.16 -0.20; Ti(s) 1.79 0.16 -0.20; Si(s) 0.00 2.00 0.07; Ti(s) -1.55 -1.55 -2.57; Ti(s) 1.55 -1.55 -2.57; Ti(s) 0.00 1.11 -2.60"}}, "doubts": ["Some of these results are doubtful; see the notes after them."], "notes_on_the_results": {"doubts": ["C2* has no spin in r²SCAN+rVV10, which would make the slab a stronger magnet. Its energy includes rev-vdW-DF2's change with spin less the clean slab's, of -0.02 eV.", "C2* had the program's warning on its electronic state: unconfirmed state.", "C2* has an atom of C sunk below the slab's outer ones, and lies 0.93 eV in rev-vdW-DF2 under its lowest pose without that. Sites under a face weren't sought, so another face's or fragment's may have been missed.", "C* has no spin in r²SCAN+rVV10, which would make the slab a stronger magnet. Its energy includes rev-vdW-DF2's change with spin less the clean slab's, of 0.00 eV.", "C* had the program's warning on its electronic state: unconfirmed state.", "C* has an atom of C sunk below the slab's outer ones, and lies 2.29 eV in rev-vdW-DF2 under its lowest pose without that. Sites under a face weren't sought, so another face's or fragment's may have been missed.", "The top has no spin in r²SCAN+rVV10, which would make the slab a stronger magnet. Its energy includes rev-vdW-DF2's change with spin less the clean slab's, of -0.02 eV.", "The top had the program's warning on its electronic state: unconfirmed state."]}, "run_times": ["a search for a fragment's poses with the learned potential PET-MAD (92 atoms): 190 s on 16 vCPUs (AMD EPYC).", "a search for a step's saddles with the learned potential PET-MAD (92 atoms): 776 s on 16 vCPUs (Intel Xeon).", "rev-vdW-DF2 search for a saddle and its ends in our DFT code, with the learned potential PET-MAD choosing the steps, 3 runs (92 atoms): 1,803 to 23,778 s each on 16 vCPUs (Intel Xeon).", "rev-vdW-DF2 relaxation of a slab in our DFT code (90 atoms): 360 s on 16 vCPUs (AMD EPYC).", "rev-vdW-DF2 single point on a slab in our DFT code, with a search for lower electronic states, 5 runs (90 to 92 atoms): 82 to 2,087 s each on 16 vCPUs (AMD EPYC, Intel Xeon).", "r²SCAN+rVV10 single point on a slab in our DFT code, with a search for lower electronic states, 2 runs (90 to 92 atoms): 169 to 187 s each on 16 vCPUs (AMD EPYC).", "optB88-vdW single point on a slab in our DFT code, with a search for lower electronic states, 2 runs (90 to 92 atoms): 1,603 to 4,096 s each on 16 vCPUs (Intel Xeon).", "RPBE single point on a slab in our DFT code, with a search for lower electronic states, 2 runs (90 to 92 atoms): 799 to 3,050 s each on 16 vCPUs (AMD EPYC, Intel Xeon).", "searches for saddles and their ends with a learned potential, and not DFT (92 atoms): 22 s on one shared H100.", "rev-vdW-DF2 relaxation of a held top in our DFT code, with the learned potential PET-MAD choosing the steps (92 atoms): 920 s on 16 vCPUs (AMD EPYC).", "rev-vdW-DF2 force constants of an adsorbate by finite differences in our DFT code (92 atoms): 534 s on 16 vCPUs (Intel Xeon)."]}